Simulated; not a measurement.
{"formula": "Hf3Rh4In", "space_group": "R-3m", "property": "relaxed structure and formation energy", "method": {"name": "r²SCAN", "program": "dft", "known_error": "On alloys and other crystals with few anions or none in our tests, it missed measured formation enthalpies by 0.05 eV per atom and volumes by 1.5% on average. Its competing phases and elements may have used any of our builds. Put on one zero, their energies agreed within 0.13 meV per atom in nine of ten, but about one magnetic run in fifty ended in another state."}, "notes": ["A learned potential took the relaxation's first steps, and DFT finished it. No distortion of lower symmetry was looked for, except any that an order of spins or orbitals brings, so the crystal may be unstable against one.", "The values with spin–orbit coupling rest on a further run, with no atom moved. All the others leave it out.", "The hull is built from a list of measured and predicted phases of these elements, in the same method. Most of those were relaxed by a learned potential and then loosely by DFT, which in a few left the potential's cell as it was.", "In our tests the cohesive energies of 22 transition metals missed by 0.4 eV per atom on average, and a compound carries its elements' errors in proportion.", "The states at the Fermi level are averaged over about 0.1 eV.", "A label such as Hf1 counts that element's sites, in the structure's order.", "The formation energy is relative to hcp Hf, fcc Rh and tetragonal In.", "Our list of phases has no other structure of this formula, so none was compared."], "caution": "Some of these results are doubtful; see the notes after them.", "values": {"formation_energy_eV_per_atom": -0.883, "energy_above_hull_meV_per_atom": 25, "cohesive_energy_eV_per_atom": 6.29, "band_gap_eV": 0.0, "states_at_fermi_level_per_eV_per_atom": 0.62, "unenhanced_sommerfeld_coefficient_mJ_per_K2_per_mol_of_atoms": 1.45, "density_g_per_cm3": 12.87, "volume_Å3_per_atom": 17.12, "magnetic_order": "none", "formation_energy_with_spin_orbit_eV_per_atom": -0.889, "band_gap_with_spin_orbit_eV": 0.0, "states_at_fermi_level_with_spin_orbit_per_eV_per_atom": 0.62, "dimensions_of_bonding": 3, "is_polar": false, "nearest_neighbours_Å": {"Hf–Rh": 2.63, "Rh–In": 2.88}, "neighbours": {"Hf1": "8 Rh (2 at 2.63 and 6 at 2.77 Å) and 6 Hf at 3.30 Å", "Hf2": "8 Rh at 2.72 to 2.95 Å, 3 In at 3.20 Å and 3 Hf at 3.30 Å", "Rh1": "5 Hf (1 at 2.63, 3 at 2.72 and 1 at 2.95 Å), 3 In at 2.88 Å and 3 Rh at 3.19 Å", "Rh2": "7 Hf (3 at 2.77, 1 at 2.83 and 3 at 2.87 Å), 1 In at 2.93 Å and 6 Rh (3 at 3.14 and 3 at 3.19 Å)", "In": "8 Rh (6 at 2.88 and 2 at 2.93 Å) and 6 Hf at 3.20 Å"}, "lowest_mixture_of_other_formulas": [{"formula": "HfRh", "space_group": "Cmcm", "share_of_atoms": 0.5, "formation_energy_eV_per_atom": -0.946, "structure_is_by_analogy": true}, {"formula": "Rh2HfIn", "space_group": "I4/mmm", "share_of_atoms": 0.5, "formation_energy_eV_per_atom": -0.871, "structure_is_from": "OQMD"}], "energy_above_that_mixture_meV_per_atom": 25}, "structure": {"cell": {"a": 4.572, "c": 22.694}, "sites": [["Hf", "3a", 0, 0, 0], ["Hf", "6c", 0, 0, 0.2462], ["Rh", "6c", 0, 0, 0.116], ["Rh", "6c", 0, 0, 0.3707], ["In", "3b", 0, 0, 0.5]], "relaxed_in": "r²SCAN", "before_relaxation": {"source": "a calculated one from the Alexandria database", "space_group": "R-3m", "cell": {"a": 4.596, "c": 22.875}, "sites": [["Hf", "3a", 0, 0, 0], ["Hf", "6c", 0, 0, 0.2465], ["Rh", "6c", 0, 0, 0.1159], ["Rh", "6c", 0, 0, 0.3703], ["In", "3b", 0, 0, 0.5]]}}, "notes_on_the_results": {"notes": ["In a separate calculation of its elastic constants at 0 K, a strain lowered the structure's energy, so it came out mechanically unstable. These values are for it undistorted.", "No lower state came from starting with parallel or opposed spins."]}, "run_times": {"relaxation_and_ground_state": ["The learned potential PET-MAD, first guess at the structure, which DFT may not use (8 atoms): 11 s on 4 vCPUs (Intel Xeon).", "r²SCAN single point, 11 runs: from 5 s (8 atoms, 256 k-points, light settings) to 22 s (16 atoms, 128 k-points, spin-polarised, light settings) on 4 vCPUs (AMD EPYC), summing to 2.5 min.", "r²SCAN relaxation (8 atoms, 256 k-points, 5 steps): 15 s on 4 vCPUs (AMD EPYC).", "r²SCAN single point with band energies (8 atoms, 392 k-points, bands at 154 k-points): 25 s on 4 vCPUs (AMD EPYC).", "r²SCAN single point with density of states (8 atoms, 196 k-points, 1,568-point k-mesh for the density of states): 23 s on 4 vCPUs (AMD EPYC).", "r²SCAN+SOC single point with density of states (8 atoms, 196 k-points, 1,568-point k-mesh for the density of states): 26 s on 16 vCPUs (AMD EPYC).", "Together these used 22 vCPU-minutes."]}}